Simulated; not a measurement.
{"formula": "Li2O2", "space_group": "R3m", "property": "electric field gradients and quadrupole couplings", "method": {"name": "r²SCAN", "program": "dft", "known_error": "In our tests on 74 crystals, 83 quadrupole couplings of various elements lay typically 10% from the measured ones, and within 25% four times in five, though small ones can be far off."}, "notes": ["The gradients are for atoms at rest. Vzz is the tensor's principal value of largest size. A coupling is the size of eQVzz/h, for the isotope's tabulated quadrupole moment Q (Stone, IAEA, INDC(NDS)-0833, 2021). A site's number counts its element's sites in the structure's order.", "The remaining notes are on the crystal's structure and ground state.", "The gap in r²SCAN is typically 20 to 30% too narrow, by our tests."], "caution": "The crystal's structure or ground state is in some doubt; see the notes after the results.", "values": {"sites": {"Li1": {"Vzz_1e21_V_per_m2": 0.055, "asymmetry": 0.0, "Vzz_axis": "along c (towards a neighbouring Li)", "isotope": "7Li", "quadrupole_coupling_size_MHz": 0.053, "highest_NQR_line_MHz": 0.026}, "Li2": {"Vzz_1e21_V_per_m2": 0.029, "asymmetry": 0.0, "Vzz_axis": "along c (towards a neighbouring Li)", "isotope": "7Li", "quadrupole_coupling_size_MHz": 0.028, "highest_NQR_line_MHz": 0.014}, "O1": {"Vzz_1e21_V_per_m2": 32.5, "asymmetry": 0.0, "isotope": "17O", "quadrupole_coupling_size_MHz": 20.1, "highest_NQR_line_MHz": 6.04}, "O2": {"Vzz_1e21_V_per_m2": 29.6, "asymmetry": 0.0, "isotope": "17O", "quadrupole_coupling_size_MHz": 18.3, "highest_NQR_line_MHz": 5.49}}}, "structure": {"cell": {"a": 3.085, "c": 11.797}, "sites": [["Li", "3a", 0, 0, 0], ["Li", "3a", 0, 0, 0.182], ["O", "3a", 0, 0, 0.4458], ["O", "3a", 0, 0, 0.5758]], "relaxed_in": "r²SCAN", "starting_structure": "a calculated one from the Alexandria database"}, "ground_state": {"method": "r²SCAN", "program": "dft", "energy_above_hull_meV_per_atom": 74, "magnetic_order": "none"}, "notes_on_the_results": {"notes": ["The remaining notes are on the crystal's structure and ground state.", "The crystal lies 74 meV per atom above another structure of this formula, one from the Materials Project in space group P6_3/mmc."]}, "run_times": {"this_property": ["r²SCAN single point with electric field gradients (4 atoms, 1,372 k-points): 4 s on 4 vCPUs (AMD EPYC)."]}}